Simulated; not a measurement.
{"material": "amorphous SiO₂/largely crystalline HfO₂ with an oxide layer of 75% Y and 25% Mo", "family": "dipole layers between amorphous silica and largely crystalline hafnia", "design": {"dopant": "Y", "codopant": "Mo", "share": 25}, "added_cations_1e14_per_cm2": {"Mo": 1.81, "Y": 5.44}, "method": "Learned potentials made this structure. NEP89 quenched the two films, and PET-MAD relaxed them, and then, with every mass set to 25 u, melted the middle of the stack at 5000 K, held it at 3200 K for 4.5 ps, cooled it to 1400 K in 9 ps and then to 100 K, and relaxed it. r²SCAN at 500 eV (PAW, Γ point, dipole correction) then relaxed it for up to 12 steps, towards 0.12 eV/Å. Atoms tagged 0 stayed where the potentials put them, and those tagged 2 moved as one body. The undoped stacks' and crystalline oxides' values were calculated beforehand in the DFT code, with the same PAW files. A threshold shift is the vacuum step of a blank, which is the same stack with a layer of HfO₂, less this stack's.", "check_against_measurements": "This method missed its check: for six elements, differences between mean shifts were 0.32 V off, where 0.25 was allowed and predicting no change gives 0.44. That supports a large change's direction, and not its size. The other quantities are unchecked. No measured shift was compared for Mo. Measured with Y alone, in other stacks: −0.14 V for 0.1 nm of its oxide, and −0.22 V for 0.7 nm (Zheng et al., IEEE Transactions on Electron Devices, 2022).", "limits": "There is no silicon channel, gate metal or fixed charge, and the layer was put at the interface by hand. The potentials have no explicit long-range electrostatics. PET-MAD's energies favour large dipoles more than r²SCAN's do, so it probably exaggerates differences between layers. The slab's free faces can set its gap. The melt's height is fixed by an assumed volume for each oxide, which the added thickness mostly repeats.", "note": "This is one small glass. Its step scatters from glass to glass by 0.6 to 1.2 V, depending on the layer, so only the mean of many is a prediction. A state's shares are as the DFT code divides it among the atoms, and another division would give other shares.", "zero_of_the_shifts": "The blank only adds HfO₂ to HfO₂, which should shift nothing, yet its vacuum step lies 0.26 ± 0.05 V from that of the stack with no layer, for an unknown cause. So the zero of these shifts is unsure by about that much, and those from the blank were mostly more negative than the measured ones.", "threshold_shift_of_all_cells_V": {"mean": -0.419, "standard_error": 0.08, "cells": 128, "mean_from_the_stack_with_no_layer": -0.154}, "r2SCAN": {"vacuum_step_hafnia_less_silica_eV": 0.316, "slab_gap_eV": 2.052, "highest_filled_state_shares": {"Si": 0.0, "O": 0.95, "Hf": 0.04, "Y": 0.0, "Mo": 0.0}, "lowest_empty_state_shares": {"Si": 0.0, "O": 0.37, "Hf": 0.02, "Y": 0.03, "Mo": 0.59}, "threshold_shift_V": -1.844, "largest_force_left_eV_per_angstrom": 0.077, "dopants": {"Mo": {"effective_coordination_number": 4.24, "oxygen_bond_angstrom": 1.807, "share_of_its_oxygens_on_Si": 0.0, "share_of_its_oxygens_on_Hf": 0.67}, "Y": {"effective_coordination_number": 5.35, "oxygen_bond_angstrom": 2.269, "share_of_its_oxygens_on_Si": 0.3, "share_of_its_oxygens_on_Hf": 0.63}}, "Si_O_Si_bridges": 44, "oxygens_on_one_Si": 8, "O_O_bonds": 0}, "structure_from_the_learned_potentials": {"cell_angstrom": [10.5, 10.5, 30.0], "elements": "Si O O O O O O O O O Si O Si O O Si Si Si O O O O Si O O O O O Si O O Si O O O Si Si O O O O O O O O Si O Si O O Si Si Si O Si Si Si Si O O Si O O Si O O O Si O O Si O O O Hf Hf Hf O O Hf Hf O O O O Hf O O O Hf O O Hf O O O Hf O O Hf Hf Hf O Hf O O O O Hf O Hf O O O Hf Hf O O O O Hf O Hf O Hf O O O O Hf O O O O O O O Hf O O O O Hf Hf Y O Y O Y O O Y O O O O O O Mo O Y Mo Y O O O O", "tags": "10111111100010110000100100100100111111000100100010111111100011001100011121121111111122221112121212122121122122222111212221212212122211211121122211111111111111111111111", "positions_angstrom": [[8.534, 4.778, 13.504], [1.604, 3.578, 8.839], [9.076, 1.678, 9.746], [0.499, 2.746, 11.086], [0.296, 4.202, 19.014], [8.314, 9.794, 10.152], [7.33, 10.093, 12.584], [8.963, 5.966, 12.466], [5.472, 9.461, 10.835], [5.848, 6.997, 9.202], [1.526, 3.075, 7.306], [8.261, 9.441, 5.575], [10.279, 1.362, 10.771], [1.726, 1.472, 7.24], [9.342, 8.439, 12.0], [4.919, 8.603, 15.049], [8.939, 3.014, 6.221], [4.393, 4.19, 7.248], [9.164, 0.213, 7.698], [5.529, 4.785, 6.189], [4.233, 1.277, 10.415], [5.599, 0.946, 6.403], [9.341, 0.075, 6.08], [8.783, 0.508, 19.091], [7.541, 5.536, 7.759], [2.897, 3.779, 6.642], [7.432, 3.936, 12.615], [0.413, 10.182, 5.818], [8.28, 0.438, 9.018], [2.101, 7.244, 12.539], [4.138, 5.215, 8.481], [7.196, 8.347, 6.207], [1.345, 5.297, 10.852], [6.861, 7.58, 12.019], [0.716, 0.16, 10.189], [8.702, 9.902, 11.751], [1.522, 9.361, 9.661], [5.264, 5.324, 13.15], [1.435, 9.415, 8.058], [3.192, 10.084, 6.17], [8.231, 4.339, 5.518], [9.679, 0.637, 12.11], [5.116, 2.912, 7.944], [6.744, 0.899, 8.733], [8.365, 6.814, 9.998], [7.1, 5.345, 6.199], [7.702, 2.66, 7.244], [7.386, 6.855, 8.703], [2.964, 9.504, 10.398], [7.171, 6.848, 5.519], [1.602, 3.744, 10.455], [4.832, 5.864, 9.781], [3.829, 2.021, 11.794], [5.132, 4.487, 19.528], [4.357, 10.229, 9.984], [8.393, 7.155, 11.59], [6.159, 9.023, 12.218], [1.708, 10.411, 6.802], [7.702, 8.119, 7.736], [9.097, 1.572, 5.429], [5.902, 4.223, 12.207], [5.173, 2.727, 12.45], [4.488, 10.1, 8.399], [6.295, 1.896, 7.542], [1.144, 7.84, 10.114], [2.942, 3.329, 11.318], [5.653, 8.899, 6.225], [4.717, 10.113, 6.79], [10.487, 3.394, 6.732], [5.635, 4.744, 10.662], [2.026, 6.775, 10.984], [3.612, 6.574, 10.595], [4.488, 6.029, 24.571], [4.149, 9.993, 15.558], [7.161, 4.278, 20.326], [5.927, 9.532, 23.044], [2.14, 0.73, 20.462], [6.046, 2.464, 20.906], [0.863, 2.388, 20.92], [7.291, 0.862, 20.428], [7.326, 7.594, 20.399], [6.579, 9.488, 20.86], [6.418, 7.269, 18.567], [1.593, 8.844, 15.525], [2.047, 6.031, 24.52], [0.677, 2.531, 23.039], [9.739, 9.53, 24.57], [4.812, 0.782, 22.753], [3.41, 2.303, 20.148], [7.496, 1.644, 17.328], [0.929, 9.576, 20.988], [10.061, 7.781, 22.756], [7.115, 6.397, 16.533], [4.814, 7.78, 22.757], [0.784, 6.209, 20.775], [10.063, 4.282, 22.755], [4.678, 6.264, 18.543], [2.047, 2.531, 24.512], [8.464, 5.413, 17.669], [8.593, 4.279, 24.148], [5.93, 2.53, 23.049], [10.126, 2.284, 19.225], [9.739, 6.03, 24.57], [10.04, 6.103, 18.879], [6.147, 6.087, 21.003], [4.813, 4.279, 22.756], [2.088, 0.778, 22.557], [6.922, 3.238, 18.468], [0.678, 6.032, 23.044], [2.047, 9.534, 24.517], [3.341, 4.278, 24.145], [7.298, 2.533, 24.526], [7.341, 4.276, 22.564], [3.05, 4.51, 18.059], [4.945, 2.599, 18.935], [1.847, 7.143, 16.589], [7.34, 0.786, 22.564], [8.984, 8.22, 19.292], [7.34, 7.78, 22.563], [4.488, 9.53, 24.568], [3.341, 0.779, 24.142], [0.11, 9.899, 17.265], [5.927, 6.029, 23.046], [8.529, 5.822, 20.267], [3.342, 7.779, 24.146], [7.297, 9.534, 24.517], [1.299, 1.125, 18.676], [2.091, 4.282, 22.558], [3.342, 6.454, 20.102], [8.592, 7.78, 24.147], [9.741, 2.529, 24.568], [10.061, 0.78, 22.752], [3.006, 9.642, 19.472], [7.781, 10.167, 16.854], [4.488, 2.528, 24.571], [5.394, 5.492, 16.814], [1.057, 7.633, 18.52], [1.973, 7.891, 20.328], [7.298, 6.032, 24.519], [3.972, 2.199, 16.999], [3.625, 3.455, 14.724], [2.09, 7.78, 22.562], [0.678, 9.531, 23.043], [8.593, 0.78, 24.147], [9.706, 4.24, 16.15], [9.327, 2.429, 17.303], [2.557, 9.193, 13.643], [8.573, 2.673, 20.475], [2.242, 4.382, 20.297], [6.258, 8.051, 15.628], [7.927, 5.383, 14.923], [4.846, 1.608, 14.783], [5.077, 9.136, 13.415], [6.053, 0.883, 18.757], [3.711, 7.554, 14.688], [1.316, 3.0, 16.324], [6.666, 2.031, 15.63], [2.512, 5.428, 15.678], [9.065, 9.258, 17.696], [3.314, 0.983, 12.932], [2.412, 10.086, 17.437], [2.87, 3.693, 16.432], [3.322, 5.597, 13.7], [9.802, 3.957, 13.993], [0.334, 5.896, 16.903], [8.841, 7.834, 16.682], [3.506, 7.652, 17.516]]}, "structure_after_r2SCAN": {"cell_angstrom": [10.5, 10.5, 30.0], "elements": "Si O O O O O O O O O Si O Si O O Si Si Si O O O O Si O O O O O Si O O Si O O O Si Si O O O O O O O O Si O Si O O Si Si Si O Si Si Si Si O O Si O O Si O O O Si O O Si O O O Hf Hf Hf O O Hf Hf O O O O Hf O O O Hf O O Hf O O O Hf O O Hf Hf Hf O Hf O O O O Hf O Hf O O O Hf Hf O O O O Hf O Hf O Hf O O O O Hf O O O O O O O Hf O O O O Hf Hf Y O Y O Y O O Y O O O O O O Mo O Y Mo Y O O O O", "tags": "10111111100010110000100100100100111111000100100010111111100011001100011121121111111122221112121212122121122122222111212221212212122211211121122211111111111111111111111", "positions_angstrom": [[8.388, 4.766, 13.484], [1.604, 3.578, 8.839], [9.068, 1.684, 9.734], [0.462, 2.754, 11.089], [-0.174, 4.303, 18.87], [8.298, 9.798, 10.149], [7.25, 10.051, 12.58], [8.898, 5.945, 12.462], [5.477, 9.463, 10.765], [5.848, 6.997, 9.202], [1.526, 3.075, 7.306], [8.261, 9.441, 5.575], [10.243, 1.365, 10.788], [1.726, 1.472, 7.24], [9.285, 8.432, 12.002], [4.677, 8.644, 14.909], [8.939, 3.014, 6.221], [4.393, 4.19, 7.248], [9.164, 0.213, 7.698], [5.529, 4.785, 6.189], [4.186, 1.279, 10.375], [5.599, 0.946, 6.403], [9.341, 0.075, 6.08], [8.322, 0.596, 18.96], [7.541, 5.536, 7.759], [2.897, 3.779, 6.642], [7.332, 3.934, 12.546], [0.413, 10.182, 5.818], [8.28, 0.438, 9.018], [1.982, 7.3, 12.462], [4.138, 5.215, 8.481], [7.196, 8.347, 6.207], [1.284, 5.316, 10.81], [6.809, 7.554, 11.972], [0.701, 0.175, 10.2], [8.633, 9.892, 11.764], [1.488, 9.371, 9.659], [5.136, 5.306, 13.139], [1.435, 9.415, 8.058], [3.192, 10.084, 6.17], [8.231, 4.339, 5.518], [9.621, 0.626, 12.105], [5.116, 2.912, 7.944], [6.744, 0.899, 8.733], [8.369, 6.807, 9.986], [7.1, 5.345, 6.199], [7.702, 2.66, 7.244], [7.386, 6.855, 8.703], [2.935, 9.494, 10.381], [7.171, 6.848, 5.519], [1.548, 3.762, 10.447], [4.803, 5.884, 9.783], [3.743, 2.035, 11.738], [4.708, 4.57, 19.361], [4.328, 10.227, 9.979], [8.35, 7.139, 11.589], [6.081, 8.985, 12.176], [1.708, 10.411, 6.802], [7.702, 8.119, 7.736], [9.097, 1.572, 5.429], [5.793, 4.215, 12.206], [5.065, 2.718, 12.435], [4.488, 10.1, 8.399], [6.295, 1.896, 7.542], [1.084, 7.847, 10.044], [2.903, 3.359, 11.25], [5.653, 8.899, 6.225], [4.717, 10.113, 6.79], [10.487, 3.394, 6.732], [5.565, 4.746, 10.655], [1.962, 6.798, 10.932], [3.554, 6.597, 10.553], [3.999, 6.152, 24.42], [3.894, 10.045, 15.3], [6.709, 4.379, 20.188], [5.437, 9.655, 22.893], [1.702, 0.856, 20.356], [5.565, 2.561, 20.755], [0.41, 2.521, 20.785], [6.826, 0.951, 20.283], [6.879, 7.7, 20.253], [6.111, 9.589, 20.703], [6.031, 7.336, 18.403], [1.249, 8.899, 15.386], [1.557, 6.154, 24.368], [0.187, 2.654, 22.888], [9.249, 9.654, 24.419], [4.323, 0.905, 22.602], [2.904, 2.447, 19.932], [7.099, 1.724, 17.204], [0.463, 9.696, 20.842], [9.572, 7.904, 22.605], [6.753, 6.392, 16.4], [4.324, 7.903, 22.606], [0.316, 6.378, 20.554], [9.573, 4.405, 22.604], [4.279, 6.348, 18.42], [1.557, 2.654, 24.361], [8.085, 5.469, 17.58], [8.103, 4.402, 23.997], [5.44, 2.654, 22.898], [9.652, 2.386, 19.137], [9.249, 6.153, 24.419], [9.595, 6.291, 18.782], [5.665, 6.219, 20.829], [4.323, 4.402, 22.605], [1.598, 0.901, 22.406], [6.503, 3.304, 18.325], [0.188, 6.154, 22.893], [1.557, 9.657, 24.366], [2.851, 4.401, 23.994], [6.808, 2.656, 24.375], [6.851, 4.399, 22.412], [2.604, 4.712, 17.86], [4.521, 2.67, 18.816], [1.535, 7.19, 16.414], [6.85, 0.909, 22.413], [8.566, 8.299, 19.146], [6.85, 7.903, 22.412], [3.998, 9.653, 24.417], [2.851, 0.902, 23.991], [-0.517, 10.134, 16.916], [5.437, 6.152, 22.895], [8.072, 5.926, 20.148], [2.852, 7.902, 23.995], [6.808, 9.657, 24.366], [0.757, 1.128, 18.606], [1.601, 4.405, 22.407], [2.88, 6.547, 19.943], [8.102, 7.903, 23.996], [9.251, 2.652, 24.417], [9.572, 0.903, 22.601], [2.624, 9.772, 19.44], [7.184, 10.173, 16.797], [3.998, 2.651, 24.42], [4.99, 5.556, 16.658], [0.71, 8.039, 18.309], [1.576, 8.048, 20.197], [6.808, 6.155, 24.368], [3.646, 2.358, 16.87], [3.296, 3.55, 14.595], [1.6, 7.903, 22.411], [0.188, 9.654, 22.892], [8.103, 0.903, 23.996], [9.458, 4.309, 16.165], [8.919, 2.495, 17.196], [2.323, 9.282, 13.589], [8.102, 2.773, 20.37], [1.748, 4.502, 20.136], [6.002, 8.072, 15.486], [7.692, 5.397, 14.84], [4.504, 1.7, 14.748], [4.894, 9.032, 13.253], [5.616, 0.974, 18.615], [3.441, 7.602, 14.645], [0.992, 3.005, 16.244], [6.361, 2.106, 15.469], [2.005, 5.466, 15.427], [8.567, 9.338, 17.519], [3.131, 1.013, 12.829], [1.69, 10.019, 17.45], [2.507, 3.795, 16.293], [3.174, 5.658, 13.637], [9.627, 3.946, 14.024], [-0.003, 6.061, 16.915], [8.44, 7.882, 16.542], [3.136, 7.707, 17.395]]}, "run_times": ["melt and quench of 2 cells with the learned potential PET-MAD, 64 runs (167 atoms): 3,238 to 5,527 s each on 4 vCPUs (AMD EPYC, Intel Xeon).", "r²SCAN relaxation, 128 runs (167 atoms): 131 to 953 s each on 16 vCPUs (AMD EPYC, Intel Xeon).", "HSE06 single point, 4 runs (167 atoms): 482 to 805 s each on 16 vCPUs (AMD EPYC, Intel Xeon)."]}